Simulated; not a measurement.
{"material": "amorphous BaTiO₃ on GaN", "family": "amorphous insulators on GaN and silicon carbide", "design": {"channel": "GaN", "host": "Ti", "guest": "Ba", "share": 0.5, "nitrogen": 0}, "what": "one cell of amorphous BaTiO₃", "formula": "Ba20Ti20O60", "method": "Quenched from the melt with the learned potential PET-MAD, which also gave the vibrations, and relaxed with its cell in r²SCAN (our DFT code). The gap with vibrations is from one snapshot, so its difference from the gap at rest is noisy. A gap is at Γ. It passes over one filled level for every 20 anions, and up to as many empty ones that are spread over fewer than ten atoms. The optical permittivity is from r²SCAN in VASP.", "check_against_measurements": {"summary": "Barriers for holes were compared with 18 photoemission values from three groups, mostly of simple oxides on GaN. A change of insulator within one group's values was 0.63 eV off, against 1.03 eV for predicting no change, but among the metal oxides alone it was hardly better than predicting no change. Barriers for electrons failed the same check (1.6 eV off, no better than no change), and oxynitrides, the interface's own dipole and the other properties are unchecked.", "properties": {"barrier for holes": {"bar": "missed, with an error in a change of 0.63 eV, where 0.5 was allowed and predicting no change gives 1.03", "least_change_taken_as_resolved": "0.65 eV"}}, "failed": {"barrier for electrons": "an error in a change of 1.63 eV, against a bar of 0.50 and 1.60 for predicting no change"}}, "known_limit": "Against 12 measured cases on GaN and SiC, ten of this method's conduction edges were within about 0.8 eV, as often high as low. MgO's was about 3 eV too low, and that of an oxide of Al and Ti 1.5 eV too high. So a change in the barrier for electrons between insulators was no better than predicting none.", "caveats": ["By our own rule, a cell is partly crystallised if its cations' strongest Bragg peak is over half a perfect crystal's. Glassy ones have 0.15 to 0.4 of it, and some lie between.", "The hybrid's gaps of these glasses can miss those of real films by about 2 eV either way. Silica's is 9.9 eV against a measured 8.9 (Afanas'ev and Stesmans, 2000), and MgO's barriers on GaN are 2.3 eV for holes and 0.1 for electrons, against a measured 1.2 and 2.8 (Supardan and colleagues, 2019)."], "quench_ps": 14.1, "partly_crystallised": false, "density_g_cm3": 4.21, "optical_permittivity_zz": 3.373, "gap_ev": {"r2scan": 3.764, "hse06": 4.818, "dielectric_dependent_pbe0": 5.978, "dielectric_dependent_pbe0_with_vibrations": 5.896}, "cations": {"Ba": {"anions_around": 6.35, "median_bond_angstrom": 2.762}, "Ti": {"anions_around": 4.4, "median_bond_angstrom": 1.851}}, "largest_force_left_ev_angstrom": 0.063, "structure_from_learned_potential": {"lattice_angstrom": [[12.286, 0.0, 0.0], [0.0, 12.286, 0.0], [0.0, 0.0, 12.286]], "sites_fractional": [["O", 0.6243, 0.0662, 0.5206], ["Ti", 0.4741, 0.6971, 0.6426], ["O", 0.3787, 0.6244, 0.1578], ["O", 0.1492, 0.2755, 0.2272], ["Ba", 0.591, 0.189, 0.2181], ["Ti", 0.5726, 0.6938, 0.3674], ["O", 0.6141, 0.6492, 0.209], ["Ti", 0.5076, 0.5484, 0.1933], ["O", 0.7935, 0.0713, 0.2331], ["O", 0.5148, 0.8116, 0.8936], ["Ba", 0.9905, 0.1409, 0.3256], ["O", 0.5184, 0.2281, 0.0221], ["Ti", 0.8183, 0.9758, 0.1244], ["O", 0.4759, 0.704, 0.4959], ["O", 0.9582, 0.6926, 0.9867], ["Ba", 0.5121, 0.8236, 0.113], ["Ba", 0.8412, 0.7036, 0.1891], ["Ba", 0.8058, 0.4266, 0.4067], ["O", 0.8228, 0.0629, 0.992], ["Ba", 0.1496, 0.7233, 0.6744], ["O", 0.5268, 0.3954, 0.1715], ["O", 0.1631, 0.8989, 0.4973], ["Ti", 0.8674, 0.7053, 0.8673], ["Ba", 0.1477, 0.9416, 0.1233], ["O", 0.8844, 0.2993, 0.9949], ["O", 0.1403, 0.9428, 0.7245], ["O", 0.6768, 0.379, 0.9761], ["O", 0.3346, 0.3189, 0.6876], ["O", 0.2984, 0.8207, 0.2228], ["Ti", 0.0468, 0.8455, 0.4149], ["Ti", 0.5344, 0.3935, 0.0196], ["O", 0.8048, 0.1379, 0.6867], ["Ba", 0.3757, 0.6012, 0.8921], ["O", 0.1607, 0.6542, 0.0996], ["O", 0.4257, 0.1201, 0.3318], ["O", 0.4313, 0.3976, 0.9013], ["O", 0.205, 0.0727, 0.3152], ["O", 0.0986, 0.7556, 0.3084], ["O", 0.1327, 0.331, 0.9986], ["Ti", 0.0881, 0.6182, 0.4098], ["Ba", 0.3378, 0.9399, 0.8286], ["Ba", 0.1735, 0.2081, 0.788], ["Ba", 0.8109, 0.6913, 0.5893], ["O", 0.8231, 0.5766, 0.8235], ["O", 0.9817, 0.537, 0.3556], ["O", 0.3905, 0.1611, 0.8521], ["Ti", 0.6261, 0.8386, 0.8089], ["O", 0.7459, 0.5019, 0.5743], ["Ba", 0.0755, 0.4633, 0.1771], ["Ti", 0.3856, 0.1424, 0.0122], ["O", 0.9993, 0.1347, 0.8703], ["O", 0.4576, 0.5609, 0.6888], ["O", 0.18, 0.8216, 0.9381], ["O", 0.8979, 0.2534, 0.4862], ["O", 0.5364, 0.829, 0.3254], ["O", 0.8674, 0.5032, 0.1103], ["O", 0.3612, 0.7681, 0.7032], ["Ti", 0.7029, 0.0334, 0.6361], ["Ba", 0.6524, 0.4755, 0.7395], ["O", 0.7622, 0.3205, 0.2062], ["O", 0.2127, 0.5785, 0.3176], ["O", 0.7152, 0.8753, 0.1458], ["Ba", 0.4423, 0.1908, 0.5391], ["O", 0.2923, 0.0639, 0.6117], ["O", 0.0425, 0.109, 0.6055], ["Ti", 0.43, 0.2941, 0.7914], ["O", 0.9402, 0.9002, 0.1364], ["Ba", 0.9298, 0.9627, 0.7774], ["Ti", 0.9282, 0.2118, 0.6199], ["O", 0.1506, 0.5999, 0.8666], ["Ti", 0.2539, 0.6829, 0.2145], ["O", 0.6223, 0.9848, 0.7617], ["O", 0.3264, 0.2133, 0.1398], ["O", 0.2301, 0.115, 0.9874], ["Ti", 0.939, 0.1599, 0.9948], ["O", 0.5607, 0.2752, 0.73], ["O", 0.7131, 0.7091, 0.4022], ["Ba", 0.7243, 0.9304, 0.3829], ["O", 0.7842, 0.9215, 0.6025], ["Ti", 0.7917, 0.384, 0.0825], ["O", 0.9869, 0.3143, 0.7021], ["O", 0.0047, 0.7301, 0.4972], ["O", 0.4938, 0.5514, 0.3425], ["O", 0.0372, 0.1353, 0.1038], ["O", 0.9443, 0.9381, 0.3832], ["Ti", 0.1704, 0.2238, 0.0873], ["Ba", 0.3591, 0.926, 0.3946], ["Ti", 0.1595, 0.0105, 0.5995], ["Ba", 0.3377, 0.4833, 0.48], ["O", 0.9559, 0.7524, 0.7634], ["Ba", 0.9874, 0.4442, 0.8596], ["O", 0.1553, 0.5722, 0.5298], ["O", 0.4319, 0.0114, 0.0362], ["O", 0.6131, 0.7411, 0.6967], ["O", 0.7599, 0.8138, 0.8731], ["Ti", 0.1097, 0.6989, 0.965], ["Ba", 0.6649, 0.1664, 0.8826], ["O", 0.3081, 0.2881, 0.4068], ["Ti", 0.2937, 0.1906, 0.298], ["O", 0.5262, 0.5422, 0.0266]]}, "structure_after_r2scan": {"lattice_angstrom": [[11.852, -0.108, 0.023], [-0.108, 12.625, 0.098], [0.023, 0.098, 12.297]], "sites_fractional": [["O", 0.6027, 0.0453, 0.524], ["Ti", 0.4665, 0.705, 0.6338], ["O", 0.3728, 0.6282, 0.1538], ["O", 0.1521, 0.2688, 0.2285], ["Ba", 0.5949, 0.1993, 0.2172], ["Ti", 0.5779, 0.6897, 0.3574], ["O", 0.6162, 0.6507, 0.2016], ["Ti", 0.5035, 0.5507, 0.1875], ["O", 0.7902, 0.0673, 0.2304], ["O", 0.4985, 0.7982, 0.8928], ["Ba", 0.9877, 0.1378, 0.3257], ["O", 0.5249, 0.2367, 0.0192], ["Ti", 0.8225, 0.97, 0.1276], ["O", 0.4816, 0.6967, 0.4888], ["O", 0.95, 0.7128, 0.9865], ["Ba", 0.5126, 0.8245, 0.1094], ["Ba", 0.8507, 0.7018, 0.189], ["Ba", 0.8088, 0.4253, 0.4168], ["O", 0.8236, 0.0468, 0.9893], ["Ba", 0.1514, 0.7245, 0.6772], ["O", 0.5176, 0.4, 0.1684], ["O", 0.1699, 0.9015, 0.5021], ["Ti", 0.8615, 0.7044, 0.8642], ["Ba", 0.161, 0.9487, 0.1216], ["O", 0.8706, 0.2772, 0.9839], ["O", 0.1344, 0.9364, 0.7258], ["O", 0.6842, 0.3926, 0.9779], ["O", 0.3382, 0.324, 0.6829], ["O", 0.3083, 0.8256, 0.2204], ["Ti", 0.0536, 0.8475, 0.4179], ["Ti", 0.5357, 0.3993, 0.0183], ["O", 0.7914, 0.1235, 0.6868], ["Ba", 0.3716, 0.6056, 0.8989], ["O", 0.1471, 0.6625, 0.1112], ["O", 0.4327, 0.1224, 0.3356], ["O", 0.4345, 0.4043, 0.8954], ["O", 0.2053, 0.0706, 0.3205], ["O", 0.1118, 0.7596, 0.3138], ["O", 0.1368, 0.3296, 0.0028], ["Ti", 0.0902, 0.6232, 0.4119], ["Ba", 0.343, 0.9483, 0.8212], ["Ba", 0.1719, 0.211, 0.7806], ["Ba", 0.8066, 0.6931, 0.5845], ["O", 0.8231, 0.5749, 0.8265], ["O", 0.981, 0.5447, 0.3511], ["O", 0.3982, 0.168, 0.8485], ["Ti", 0.6144, 0.8296, 0.8085], ["O", 0.7338, 0.5079, 0.5725], ["Ba", 0.0964, 0.4591, 0.1855], ["Ti", 0.3926, 0.1447, 0.0088], ["O", 0.0045, 0.122, 0.8706], ["O", 0.4255, 0.5782, 0.6884], ["O", 0.1888, 0.82, 0.9424], ["O", 0.8873, 0.2454, 0.4883], ["O", 0.5396, 0.8229, 0.3205], ["O", 0.9049, 0.4846, 0.0782], ["O", 0.3638, 0.7984, 0.6745], ["Ti", 0.6865, 0.0182, 0.6394], ["Ba", 0.6405, 0.4924, 0.743], ["O", 0.7745, 0.3318, 0.2082], ["O", 0.2199, 0.5857, 0.3244], ["O", 0.7218, 0.8665, 0.1506], ["Ba", 0.4435, 0.194, 0.5408], ["O", 0.2881, 0.0711, 0.6264], ["O", 0.036, 0.1045, 0.6114], ["Ti", 0.4342, 0.3006, 0.7896], ["O", 0.9508, 0.9029, 0.1493], ["Ba", 0.9214, 0.9576, 0.7817], ["Ti", 0.9174, 0.2024, 0.6226], ["O", 0.1429, 0.6047, 0.8772], ["Ti", 0.2506, 0.6937, 0.22], ["O", 0.6037, 0.9735, 0.7662], ["O", 0.3331, 0.2044, 0.1417], ["O", 0.2329, 0.1195, 0.9844], ["Ti", 0.9391, 0.1475, 0.9924], ["O", 0.5708, 0.2886, 0.7298], ["O", 0.7238, 0.7091, 0.3905], ["Ba", 0.7232, 0.9276, 0.3832], ["O", 0.7709, 0.9111, 0.6079], ["Ti", 0.8058, 0.3784, 0.0757], ["O", 0.9726, 0.3024, 0.7069], ["O", 0.0074, 0.733, 0.4983], ["O", 0.4965, 0.5495, 0.3375], ["O", 0.0378, 0.1316, 0.105], ["O", 0.9473, 0.9382, 0.3938], ["Ti", 0.1732, 0.2215, 0.0878], ["Ba", 0.3718, 0.9282, 0.4001], ["Ti", 0.1558, 0.009, 0.6042], ["Ba", 0.3404, 0.4838, 0.4869], ["O", 0.9482, 0.7538, 0.7569], ["Ba", 0.9877, 0.4414, 0.8652], ["O", 0.1521, 0.5734, 0.5336], ["O", 0.4424, 0.0173, 0.0293], ["O", 0.609, 0.7321, 0.6991], ["O", 0.7491, 0.807, 0.8759], ["Ti", 0.1068, 0.705, 0.9724], ["Ba", 0.6721, 0.1728, 0.8773], ["O", 0.3077, 0.2846, 0.4078], ["Ti", 0.2953, 0.1881, 0.3011], ["O", 0.5275, 0.5445, 0.0242]]}, "run_times": ["r²SCAN and HSE06 on the channel's crystal in our DFT code (4 atoms): 11 s on 16 vCPUs (Intel Xeon).", "melt, quench and vibrations of the glass with PET-MAD, 6 runs (100 atoms): 1,839 to 3,179 s each on 4 vCPUs (AMD EPYC).", "r²SCAN relaxation of the glass in our DFT code, 6 runs (100 atoms): 161 to 1,033 s each on 16 vCPUs (AMD EPYC, Intel Xeon).", "levels of the glass in our DFT code, once with HSE06 and twice with dielectric-dependent PBE0, 6 runs (100 atoms): 462 to 707 s each on 16 vCPUs (AMD EPYC, Intel Xeon).", "melt and quench of the insulator on the channel with PET-MAD, 10 runs (277 atoms): 1,230 to 12,108 s each on 16 vCPUs (AMD EPYC, Intel Xeon).", "r²SCAN relaxation of the stack in our DFT code, 10 runs (367 atoms): 346 to 1,459 s each on 16 vCPUs (AMD EPYC, Intel Xeon)."]}